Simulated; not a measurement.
{"material": "amorphous Ti₇₂Ta₂₈ oxide", "family": "optical oxide films and glasses", "design": {"base": "Ti", "second": "Ta", "second_percent": 28, "third": null, "third_percent": 0, "fourth": null, "fourth_percent": 0}, "nominal_atomic_percent": {"O": 68.15, "Ta": 8.92, "Ti": 22.93}, "method": "One cell of this glass, which learned potentials quenched from the melt and DFT then relaxed. One cell's values scatter about the glass's. Springs kept the hot anions from pairing. So fast a quench leaves more disorder than a real glass has, and the composition may really crystallise or unmix. VASP then calculated the cells in r²SCAN+rVV10 at one k-point, without spin. A cell counts as relaxed if no force is over 0.15 eV/Å. A learned potential proposes how the ions follow a strain or a field, and directions in which it slides are pinned. That can leave one cell's modulus a fifth too high. The moduli are Voigt's averages, an upper bound. Neighbours are counted within 1.32 times the cation's usual distance to its three nearest anions, and their means are over the cations. The mean bond length averages each kind of bond's median. The formation energy is from the elements' crystals and molecules, whose runs had their own cutoff and k-meshes, with no correction. The electrons' responses are plain r²SCAN's. The spectrum is of independent electrons on a finer mesh, with the empty bands raised by HSE06's shift. Tauc's line is fitted where α is 30,000 to 200,000 per cm, and no gap is given where it ends well below the cells' lowest transitions. The index is at 633 nm, from ε∞ in a finite field, with that spectrum's dispersion.", "check_against_measurements": {"summary": "Against measurements on dense films and bulk glasses of oxides and oxynitrides, this method's mean error, and its root-mean-square error in a change, were: density 1% low and 5% (45 cases); Young's modulus 18% low and 21% (29 cases); index 1% high and 3% (34 cases); dielectric constant κ 3% low and 37% (76 cases); Tauc gap 13% low and 23% (31 cases, and 1 with no value). Over amorphous materials of all sorts, they were 1% high and 2% for 50 bond lengths, and 1% high and 13% for 53 coordination numbers. No formation energy or thermal conductivity was compared.", "properties": {"density": {"bar": "met", "least_change_taken_as_resolved": "12%"}, "Young's modulus": {"bar": "missed, with an error in a change of 21% (23% among films), against a bar of 11% and 64% for predicting no change", "least_change_taken_as_resolved": "26%"}, "refractive index": {"bar": "missed, with an error in a change of 4.1% among films, against a bar of 3.5% and 19% for predicting no change", "least_change_taken_as_resolved": "7%"}, "dielectric constant κ": {"bar": "missed, with an error in a change of 37% (45% among films), against a bar of 15% and 90% for predicting no change", "least_change_taken_as_resolved": "57%"}, "Tauc gap": {"bar": "missed, with an error in a change of 23%, against a bar of 9% and 39% for predicting no change", "least_change_taken_as_resolved": "26%"}, "mean bond length": {"bar": "missed, with an error in a change of 2.7% among films, against a bar of 2% and 22% for predicting no change", "least_change_taken_as_resolved": "4%"}, "mean coordination number": {"bar": "missed, with an error in a change of 13% (15% among films), against a bar of 10% and 69% for predicting no change", "least_change_taken_as_resolved": "17%"}}}, "atoms_in_the_cell": {"O": 71, "Ta": 10, "Ti": 23}, "density_g_per_cm3": 5.123, "youngs_modulus_gpa": 95.991, "mean_coordination": 5.364, "mean_bond_length_angstrom": 1.922, "formation_energy_ev_per_atom": -3.187, "static_dielectric_constant": 29.92, "refractive_index": 2.281, "tauc_gap_ev": 4.146, "bulk_modulus_gpa": 90.041, "shear_modulus_gpa": 36.296, "electronic_dielectric_constant": 4.918, "hse06_gap_between_levels_at_gamma_ev": 4.123, "failures": [], "structure_from_the_learned_potential": {"cubic_cell_side_angstrom": 10.952, "positions_angstrom": {"O": [[1.399, 5.969, 0.995], [7.557, 2.898, 0.43], [10.12, 6.207, 2.664], [2.526, 7.039, 7.155], [2.534, 9.469, 7.931], [6.818, 5.642, 6.723], [0.391, 5.266, 7.635], [7.873, 4.282, 9.048], [8.398, 0.028, 3.302], [0.839, 5.984, 4.651], [8.101, 1.364, 9.128], [6.303, 6.238, 9.719], [5.269, 3.784, 10.105], [0.101, 2.92, 5.75], [4.839, 6.657, 4.014], [0.049, 9.872, 1.826], [8.802, 7.228, 9.905], [6.454, 0.494, 7.004], [9.551, 6.58, 6.009], [4.292, 5.163, 7.79], [6.46, 7.132, 1.73], [7.003, 10.622, 1.296], [10.474, 4.97, 10.342], [10.361, 8.825, 4.09], [6.145, 8.974, 10.575], [3.844, 1.955, 6.639], [10.722, 1.234, 3.833], [10.565, 9.318, 6.649], [9.038, 2.921, 3.011], [1.838, 7.575, 2.808], [2.043, 3.375, 8.337], [5.533, 4.438, 2.046], [2.095, 9.215, 5.04], [5.013, 3.706, 4.96], [9.123, 0.866, 6.102], [9.969, 0.249, 8.327], [7.979, 7.4, 4.289], [1.351, 0.695, 6.9], [2.907, 4.952, 3.091], [0.726, 10.887, 9.974], [2.129, 4.22, 5.939], [0.508, 3.734, 2.539], [7.875, 9.522, 5.972], [1.836, 8.471, 0.019], [4.268, 8.379, 1.516], [9.136, 10.167, 10.705], [4.003, 5.985, 0.597], [3.975, 7.799, 9.669], [3.834, 2.598, 1.782], [8.673, 8.413, 1.603], [7.912, 9.456, 8.484], [6.105, 9.416, 3.794], [3.33, 10.659, 0.049], [2.53, 1.698, 4.267], [2.413, 3.71, 0.04], [9.702, 1.139, 1.05], [8.164, 5.306, 1.117], [5.631, 1.013, 10.325], [2.379, 10.253, 2.557], [7.492, 5.108, 3.59], [9.139, 4.238, 5.487], [6.121, 3.008, 7.772], [10.85, 2.502, 9.943], [6.54, 2.139, 2.766], [4.741, 0.211, 2.149], [4.862, 8.942, 6.256], [0.427, 8.422, 8.848], [7.429, 2.512, 5.251], [1.467, 1.309, 1.484], [5.511, 0.674, 4.763], [1.992, 5.829, 9.375]], "Ta": [[1.027, 5.486, 2.771], [10.941, 4.931, 5.921], [8.366, 6.783, 2.48], [0.587, 10.202, 7.986], [8.734, 5.419, 10.276], [6.05, 4.892, 8.291], [2.127, 7.678, 9.055], [9.354, 2.238, 4.892], [5.724, 2.235, 5.973], [2.124, 2.175, 6.024]], "Ti": [[3.076, 8.636, 6.375], [7.408, 3.548, 2.201], [4.156, 4.034, 0.601], [5.16, 10.569, 0.403], [1.157, 9.188, 3.375], [2.641, 7.302, 1.136], [8.187, 0.065, 7.524], [8.011, 8.895, 10.137], [6.129, 10.029, 5.627], [2.475, 4.993, 7.602], [4.623, 4.864, 3.589], [1.099, 3.953, 9.855], [9.134, 10.271, 1.755], [10.808, 2.026, 2.259], [7.961, 5.716, 5.294], [3.114, 1.179, 2.549], [6.569, 0.322, 2.928], [9.846, 1.048, 10.062], [5.392, 7.97, 2.913], [9.415, 8.453, 5.505], [6.72, 2.383, 9.889], [1.607, 10.485, 0.593], [5.266, 7.286, 10.814]]}}, "structure_relaxed_by_dft": {"cubic_cell_side_angstrom": 10.946, "positions_angstrom": {"O": [[1.41, 5.963, 0.99], [7.54, 2.887, 0.424], [10.127, 6.217, 2.647], [2.514, 7.015, 7.136], [2.528, 9.437, 7.927], [6.819, 5.629, 6.718], [0.376, 5.242, 7.646], [7.885, 4.279, 9.037], [8.395, 0.057, 3.321], [0.85, 6.014, 4.652], [8.086, 1.362, 9.12], [6.332, 6.244, 9.716], [5.276, 3.794, 10.106], [0.096, 2.906, 5.766], [4.858, 6.668, 4.016], [0.059, 9.873, 1.814], [8.827, 7.245, 9.918], [6.455, 0.491, 6.99], [9.547, 6.571, 6.005], [4.297, 5.148, 7.791], [6.458, 7.126, 1.732], [7.018, 10.624, 1.304], [10.483, 4.974, 10.333], [10.357, 8.834, 4.089], [6.14, 8.964, 10.592], [3.849, 1.947, 6.643], [10.731, 1.238, 3.813], [10.53, 9.305, 6.659], [9.025, 2.914, 2.992], [1.845, 7.585, 2.798], [2.026, 3.343, 8.285], [5.539, 4.441, 2.04], [2.073, 9.218, 5.044], [5.019, 3.709, 4.96], [9.127, 0.851, 6.087], [9.95, 0.242, 8.329], [7.977, 7.395, 4.293], [1.353, 0.678, 6.909], [2.937, 4.964, 3.06], [0.728, 10.887, 9.962], [2.122, 4.237, 5.918], [0.525, 3.74, 2.6], [7.863, 9.514, 5.965], [1.825, 8.472, 0.014], [4.272, 8.378, 1.505], [9.124, 10.158, 10.699], [4.013, 5.973, 0.597], [3.964, 7.789, 9.685], [3.835, 2.589, 1.778], [8.67, 8.432, 1.644], [7.879, 9.44, 8.47], [6.113, 9.422, 3.795], [3.329, 10.642, 0.062], [2.523, 1.708, 4.282], [2.405, 3.7, 0.008], [9.693, 1.141, 1.044], [8.174, 5.302, 1.109], [5.612, 1.0, 10.321], [2.384, 10.258, 2.567], [7.491, 5.11, 3.579], [9.153, 4.235, 5.445], [6.117, 2.999, 7.785], [10.827, 2.498, 9.927], [6.518, 2.143, 2.769], [4.74, 0.204, 2.15], [4.844, 8.919, 6.246], [0.417, 8.418, 8.855], [7.429, 2.507, 5.251], [1.471, 1.316, 1.482], [5.495, 0.672, 4.759], [2.012, 5.813, 9.353]], "Ta": [[1.036, 5.507, 2.781], [0.004, 4.928, 5.915], [8.36, 6.777, 2.482], [0.582, 10.195, 8.001], [8.74, 5.43, 10.264], [6.065, 4.888, 8.301], [2.124, 7.675, 9.052], [9.347, 2.234, 4.876], [5.718, 2.229, 5.98], [2.112, 2.186, 6.054]], "Ti": [[3.06, 8.616, 6.361], [7.388, 3.547, 2.183], [4.138, 4.02, 0.608], [5.147, 10.549, 0.415], [1.141, 9.191, 3.372], [2.641, 7.298, 1.124], [8.201, 0.049, 7.5], [7.999, 8.892, 10.124], [6.114, 10.025, 5.633], [2.496, 4.994, 7.583], [4.644, 4.87, 3.587], [1.089, 3.929, 9.812], [9.115, 10.277, 1.766], [10.801, 2.048, 2.252], [7.962, 5.705, 5.289], [3.098, 1.172, 2.567], [6.563, 0.333, 2.934], [9.803, 1.051, 10.057], [5.391, 7.983, 2.913], [9.402, 8.449, 5.505], [6.689, 2.367, 9.875], [1.591, 10.485, 0.594], [5.273, 7.271, 10.82]]}}, "run_times": ["melt and quench on the learned potential PET-MAD-S 1.6, 6 runs (97 to 104 atoms): 4,672 to 7,988 s each on 4 vCPUs (Intel Xeon).", "r²SCAN+rVV10 relaxation in VASP, 6 runs (97 to 104 atoms): 509 to 8,505 s each on 16 vCPUs (AMD EPYC, Intel Xeon).", "r²SCAN response to a field in VASP, 4 runs (97 to 104 atoms): 1,057 to 1,952 s each on 16 vCPUs (AMD EPYC, Intel Xeon).", "r²SCAN+rVV10 force constants in VASP, 4 runs (97 to 104 atoms): 527 to 894 s each on 16 vCPUs (Intel Xeon).", "r²SCAN+rVV10 elastic constants in VASP, 6 runs (97 to 104 atoms): 962 to 2,219 s each on 16 vCPUs (AMD EPYC, Intel Xeon).", "HSE06 levels in VASP, 4 runs (97 to 104 atoms): 216 to 333 s each on 16 vCPUs (AMD EPYC, Intel Xeon).", "r²SCAN optical spectrum in VASP, 4 runs (97 to 104 atoms): 519 to 1,307 s each on 16 vCPUs (AMD EPYC, Intel Xeon)."]}